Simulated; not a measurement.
{"material": "amorphous B₀.₈Hf₀.₂O₁.₃₇N₀.₁₅ on GaN", "family": "amorphous insulators on GaN and silicon carbide", "design": {"channel": "GaN", "host": "B", "guest": "Hf", "share": 0.2, "nitrogen": 0.1}, "what": "one periodic stack of amorphous B₀.₈Hf₀.₂O₁.₃₇N₀.₁₅ and GaN(0001), with two interfaces", "formula": "Ga120Hf10B40H18N128O77", "method": "Quenched from the melt with the learned potential PET-MAD, and partly relaxed in r²SCAN with the channel's inner planes held. The barriers use this stack's line-up, HSE06 edges for the channel, and dielectric-dependent PBE0 edges for the vibrating glass. The channel is two mirrored halves, whose backs are capped with hydrogen and face each other across a gap.", "check_against_measurements": {"summary": "Barriers for holes were compared with 18 photoemission values from three groups, mostly of simple oxides on GaN. A change of insulator within one group's values was 0.63 eV off, against 1.03 eV for predicting no change, but among the metal oxides alone it was hardly better than predicting no change. Barriers for electrons failed the same check (1.6 eV off, no better than no change), and oxynitrides, the interface's own dipole and the other properties are unchecked.", "properties": {"barrier for holes": {"bar": "missed, with an error in a change of 0.63 eV, where 0.5 was allowed and predicting no change gives 1.03", "least_change_taken_as_resolved": "0.65 eV"}}, "failed": {"barrier for electrons": "an error in a change of 1.63 eV, against a bar of 0.50 and 1.60 for predicting no change"}}, "known_limit": "Against 12 measured cases on GaN and SiC, ten of this method's conduction edges were within about 0.8 eV, as often high as low. MgO's was about 3 eV too low, and that of an oxide of Al and Ti 1.5 eV too high. So a change in the barrier for electrons between insulators was no better than predicting none.", "caveats": ["By our own rule, a cell is partly crystallised if its cations' strongest Bragg peak is over half a perfect crystal's. Glassy ones have 0.15 to 0.4 of it, and some lie between.", "The hybrid's gaps of these glasses can miss those of real films by about 2 eV either way. Silica's is 9.9 eV against a measured 8.9 (Afanas'ev and Stesmans, 2000), and MgO's barriers on GaN are 2.3 eV for holes and 0.1 for electrons, against a measured 1.2 and 2.8 (Supardan and colleagues, 2019)."], "quench_ps": 14.1, "partly_crystallised": false, "strongest_bragg_peak_of_the_cations": 0.131, "barriers_ev": {"electrons": 4.054, "holes": 0.781}, "r2scan_gap_at_one_k_point_ev": 1.085, "largest_force_left_ev_angstrom": 0.154, "structure_from_learned_potential": {"lattice_angstrom": [[9.567, 5.524, 0.0], [-9.567, 5.524, 0.0], [0.0, 0.0, 47.022]], "sites_fractional": [["Ga", 0.9937, 0.4935, 0.5923], ["Ga", 0.1637, 0.8234, 0.599], ["Ga", 0.9969, 0.9962, 0.596], ["Ga", 0.1689, 0.3333, 0.5971], ["Ga", 0.3254, 0.6581, 0.5975], ["Ga", 0.3297, 0.1592, 0.5949], ["Ga", 0.506, 0.5005, 0.5967], ["Ga", 0.6659, 0.8305, 0.5953], ["Ga", 0.4965, 0.004, 0.5982], ["Ga", 0.6727, 0.3328, 0.5976], ["Ga", 0.8361, 0.6671, 0.5943], ["Ga", 0.8225, 0.1543, 0.5956], ["N", 0.1645, 0.6599, 0.5817], ["N", 0.3253, 0.9902, 0.5827], ["N", 0.1648, 0.1654, 0.5833], ["N", 0.337, 0.4995, 0.5837], ["N", 0.4945, 0.8309, 0.5863], ["N", 0.5015, 0.3293, 0.5847], ["N", 0.6682, 0.6661, 0.5809], ["N", 0.8321, 0.9939, 0.5814], ["N", 0.6624, 0.1645, 0.5822], ["N", 0.8311, 0.4996, 0.5816], ["N", 0.0037, 0.8332, 0.5832], ["N", 0.996, 0.3248, 0.5839], ["Ga", 0.1672, 0.6673, 0.5409], ["Ga", 0.3319, 0.9978, 0.5416], ["Ga", 0.1662, 0.1664, 0.5415], ["Ga", 0.3343, 0.5005, 0.5417], ["Ga", 0.499, 0.8334, 0.5424], ["Ga", 0.501, 0.3332, 0.5421], ["Ga", 0.6669, 0.6668, 0.5405], ["Ga", 0.8334, 0.999, 0.5407], ["Ga", 0.6657, 0.1664, 0.5413], ["Ga", 0.8321, 0.4998, 0.5405], ["Ga", 0.0014, 0.8337, 0.5416], ["Ga", 0.9995, 0.3312, 0.5415], ["N", 0.0, 0.5, 0.5278], ["N", 0.1667, 0.8333, 0.5278], ["N", 0.0, 0.0, 0.5278], ["N", 0.1667, 0.3333, 0.5278], ["N", 0.3333, 0.6667, 0.5278], ["N", 0.3333, 0.1667, 0.5278], ["N", 0.5, 0.5, 0.5278], ["N", 0.6667, 0.8333, 0.5278], ["N", 0.5, 0.0, 0.5278], ["N", 0.6667, 0.3333, 0.5278], ["N", 0.8333, 0.6667, 0.5278], ["N", 0.8333, 0.1667, 0.5278], ["Ga", 0.0, 0.5, 0.4862], ["Ga", 0.1667, 0.8333, 0.4862], ["Ga", 0.0, 0.0, 0.4862], ["Ga", 0.1667, 0.3333, 0.4862], ["Ga", 0.3333, 0.6667, 0.4862], ["Ga", 0.3333, 0.1667, 0.4862], ["Ga", 0.5, 0.5, 0.4862], ["Ga", 0.6667, 0.8333, 0.4862], ["Ga", 0.5, 0.0, 0.4862], ["Ga", 0.6667, 0.3333, 0.4862], ["Ga", 0.8333, 0.6667, 0.4862], ["Ga", 0.8333, 0.1667, 0.4862], ["N", 0.1667, 0.6667, 0.4726], ["N", 0.3333, 1.0, 0.4726], ["N", 0.1667, 0.1667, 0.4726], ["N", 0.3333, 0.5, 0.4726], ["N", 0.5, 0.8333, 0.4726], ["N", 0.5, 0.3333, 0.4726], ["N", 0.6667, 0.6667, 0.4726], ["N", 0.8333, 1.0, 0.4726], ["N", 0.6667, 0.1667, 0.4726], ["N", 0.8333, 0.5, 0.4726], ["N", 0.0, 0.8333, 0.4726], ["N", 1.0, 0.3333, 0.4726], ["Ga", 0.1667, 0.6667, 0.431], ["Ga", 0.3333, 1.0, 0.431], ["Ga", 0.1667, 0.1667, 0.431], ["Ga", 0.3333, 0.5, 0.431], ["Ga", 0.5, 0.8333, 0.431], ["Ga", 0.5, 0.3333, 0.431], ["Ga", 0.6667, 0.6667, 0.431], ["Ga", 0.8333, 1.0, 0.431], ["Ga", 0.6667, 0.1667, 0.431], ["Ga", 0.8333, 0.5, 0.431], ["Ga", 0.0, 0.8333, 0.431], ["Ga", 1.0, 0.3333, 0.431], ["N", 0.0, 0.5, 0.4174], ["N", 0.1667, 0.8333, 0.4174], ["N", 0.0, 0.0, 0.4174], ["N", 0.1667, 0.3333, 0.4174], ["N", 0.3333, 0.6667, 0.4174], ["N", 0.3333, 0.1667, 0.4174], ["N", 0.5, 0.5, 0.4174], ["N", 0.6667, 0.8333, 0.4174], ["N", 0.5, 0.0, 0.4174], ["N", 0.6667, 0.3333, 0.4174], ["N", 0.8333, 0.6667, 0.4174], ["N", 0.8333, 0.1667, 0.4174], ["Ga", 0.0, 0.5, 0.3758], ["Ga", 0.1667, 0.8333, 0.3758], ["Ga", 0.0, 0.0, 0.3758], ["Ga", 0.1667, 0.3333, 0.3758], ["Ga", 0.3333, 0.6667, 0.3758], ["Ga", 0.3333, 0.1667, 0.3758], ["Ga", 0.5, 0.5, 0.3758], ["Ga", 0.6667, 0.8333, 0.3758], ["Ga", 0.5, 0.0, 0.3758], ["Ga", 0.6667, 0.3333, 0.3758], ["Ga", 0.8333, 0.6667, 0.3758], ["Ga", 0.8333, 0.1667, 0.3758], ["N", 0.1667, 0.6667, 0.3621], ["N", 0.3333, 1.0, 0.3621], ["N", 0.1667, 0.1667, 0.3621], ["N", 0.3333, 0.5, 0.3621], ["N", 0.5, 0.8333, 0.3621], ["N", 0.5, 0.3333, 0.3621], ["N", 0.6667, 0.6667, 0.3621], ["N", 0.8333, 1.0, 0.3621], ["N", 0.6667, 0.1667, 0.3621], ["N", 0.8333, 0.5, 0.3621], ["N", 0.0, 0.8333, 0.3621], ["N", 1.0, 0.3333, 0.3621], ["H", 0.3333, 1.0, 0.3405], ["H", 0.1667, 0.1667, 0.3405], ["H", 0.3333, 0.5, 0.3405], ["H", 0.5, 0.8333, 0.3405], ["H", 0.6667, 0.6667, 0.3405], ["H", 0.6667, 0.1667, 0.3405], ["H", 0.8333, 0.5, 0.3405], ["H", 0.0, 0.8333, 0.3405], ["H", 1.0, 0.3333, 0.3405], ["Ga", 0.0023, 0.5021, 0.0016], ["Ga", 0.1725, 0.8377, 0.0009], ["Ga", 0.0053, 0.0033, 0.0009], ["Ga", 0.173, 0.3325, 0.9991], ["Ga", 0.3362, 0.6661, 0.0026], ["Ga", 0.3387, 0.1701, 0.0031], ["Ga", 0.5079, 0.5015, 0.9997], ["Ga", 0.6651, 0.8341, 0.9996], ["Ga", 0.5003, 0.003, 0.0027], ["Ga", 0.6691, 0.3326, 0.001], ["Ga", 0.8405, 0.6665, 0.9992], ["Ga", 0.8283, 0.1652, 0.9989], ["N", 0.1711, 0.669, 0.0144], ["N", 0.3359, 0.0035, 0.0156], ["N", 0.1694, 0.1692, 0.0145], ["N", 0.3371, 0.4974, 0.0134], ["N", 0.5007, 0.8355, 0.0143], ["N", 0.5051, 0.3368, 0.0143], ["N", 0.6738, 0.6702, 0.0124], ["N", 0.8351, 0.0003, 0.0119], ["N", 0.6679, 0.1668, 0.016], ["N", 0.8343, 0.4998, 0.0142], ["N", 0.0027, 0.8356, 0.0132], ["N", 0.0034, 0.3315, 0.0111], ["Ga", 0.1674, 0.6674, 0.0557], ["Ga", 0.3337, 0.0002, 0.0564], ["Ga", 0.1668, 0.1672, 0.0558], ["Ga", 0.3337, 0.4987, 0.0553], ["Ga", 0.5005, 0.8341, 0.0558], ["Ga", 0.5014, 0.3342, 0.0557], ["Ga", 0.6681, 0.6672, 0.0547], ["Ga", 0.8333, 0.0002, 0.0546], ["Ga", 0.6671, 0.167, 0.0562], ["Ga", 0.8329, 0.4999, 0.0555], ["Ga", 0.0001, 0.8335, 0.0551], ["Ga", 0.0003, 0.3324, 0.0545], ["N", 0.0, 0.5, 0.0688], ["N", 0.1667, 0.8333, 0.0688], ["N", 0.0, 0.0, 0.0688], ["N", 0.1667, 0.3333, 0.0688], ["N", 0.3333, 0.6667, 0.0688], ["N", 0.3333, 0.1667, 0.0688], ["N", 0.5, 0.5, 0.0688], ["N", 0.6667, 0.8333, 0.0688], ["N", 0.5, 0.0, 0.0688], ["N", 0.6667, 0.3333, 0.0688], ["N", 0.8333, 0.6667, 0.0688], ["N", 0.8333, 0.1667, 0.0688], ["Ga", 0.0, 0.5, 0.1105], ["Ga", 0.1667, 0.8333, 0.1105], ["Ga", 0.0, 0.0, 0.1105], ["Ga", 0.1667, 0.3333, 0.1105], ["Ga", 0.3333, 0.6667, 0.1105], ["Ga", 0.3333, 0.1667, 0.1105], ["Ga", 0.5, 0.5, 0.1105], ["Ga", 0.6667, 0.8333, 0.1105], ["Ga", 0.5, 0.0, 0.1105], ["Ga", 0.6667, 0.3333, 0.1105], ["Ga", 0.8333, 0.6667, 0.1105], ["Ga", 0.8333, 0.1667, 0.1105], ["N", 0.1667, 0.6667, 0.1241], ["N", 0.3333, 1.0, 0.1241], ["N", 0.1667, 0.1667, 0.1241], ["N", 0.3333, 0.5, 0.1241], ["N", 0.5, 0.8333, 0.1241], ["N", 0.5, 0.3333, 0.1241], ["N", 0.6667, 0.6667, 0.1241], ["N", 0.8333, 1.0, 0.1241], ["N", 0.6667, 0.1667, 0.1241], ["N", 0.8333, 0.5, 0.1241], ["N", 0.0, 0.8333, 0.1241], ["N", 1.0, 0.3333, 0.1241], ["Ga", 0.1667, 0.6667, 0.1657], ["Ga", 0.3333, 1.0, 0.1657], ["Ga", 0.1667, 0.1667, 0.1657], ["Ga", 0.3333, 0.5, 0.1657], ["Ga", 0.5, 0.8333, 0.1657], ["Ga", 0.5, 0.3333, 0.1657], ["Ga", 0.6667, 0.6667, 0.1657], ["Ga", 0.8333, 1.0, 0.1657], ["Ga", 0.6667, 0.1667, 0.1657], ["Ga", 0.8333, 0.5, 0.1657], ["Ga", 0.0, 0.8333, 0.1657], ["Ga", 1.0, 0.3333, 0.1657], ["N", 0.0, 0.5, 0.1793], ["N", 0.1667, 0.8333, 0.1793], ["N", 0.0, 0.0, 0.1793], ["N", 0.1667, 0.3333, 0.1793], ["N", 0.3333, 0.6667, 0.1793], ["N", 0.3333, 0.1667, 0.1793], ["N", 0.5, 0.5, 0.1793], ["N", 0.6667, 0.8333, 0.1793], ["N", 0.5, 0.0, 0.1793], ["N", 0.6667, 0.3333, 0.1793], ["N", 0.8333, 0.6667, 0.1793], ["N", 0.8333, 0.1667, 0.1793], ["Ga", 0.0, 0.5, 0.2209], ["Ga", 0.1667, 0.8333, 0.2209], ["Ga", 0.0, 0.0, 0.2209], ["Ga", 0.1667, 0.3333, 0.2209], ["Ga", 0.3333, 0.6667, 0.2209], ["Ga", 0.3333, 0.1667, 0.2209], ["Ga", 0.5, 0.5, 0.2209], ["Ga", 0.6667, 0.8333, 0.2209], ["Ga", 0.5, 0.0, 0.2209], ["Ga", 0.6667, 0.3333, 0.2209], ["Ga", 0.8333, 0.6667, 0.2209], ["Ga", 0.8333, 0.1667, 0.2209], ["N", 0.1667, 0.6667, 0.2345], ["N", 0.3333, 1.0, 0.2345], ["N", 0.1667, 0.1667, 0.2345], ["N", 0.3333, 0.5, 0.2345], ["N", 0.5, 0.8333, 0.2345], ["N", 0.5, 0.3333, 0.2345], ["N", 0.6667, 0.6667, 0.2345], ["N", 0.8333, 1.0, 0.2345], ["N", 0.6667, 0.1667, 0.2345], ["N", 0.8333, 0.5, 0.2345], ["N", 0.0, 0.8333, 0.2345], ["N", 1.0, 0.3333, 0.2345], ["H", 0.3333, 1.0, 0.2562], ["H", 0.1667, 0.1667, 0.2562], ["H", 0.3333, 0.5, 0.2562], ["H", 0.5, 0.8333, 0.2562], ["H", 0.6667, 0.6667, 0.2562], ["H", 0.6667, 0.1667, 0.2562], ["H", 0.8333, 0.5, 0.2562], ["H", 0.0, 0.8333, 0.2562], ["H", 1.0, 0.3333, 0.2562], ["Hf", 0.1979, 0.554, 0.8646], ["B", 0.2133, 0.4874, 0.7453], ["N", 0.5717, 0.7423, 0.8185], ["Hf", 0.814, 0.987, 0.6587], ["O", 0.1781, 0.1176, 0.7597], ["O", 0.7385, 0.3461, 0.6344], ["B", 0.7278, 0.8112, 0.6988], ["B", 0.9962, 0.3051, 0.6732], ["O", 0.5942, 0.117, 0.7172], ["O", 0.0185, 0.5387, 0.9637], ["O", 0.4686, 0.7178, 0.9207], ["O", 0.7166, 0.7593, 0.8927], ["O", 0.9527, 0.5293, 0.7336], ["Hf", 0.6858, 0.6727, 0.8441], ["B", 0.4964, 0.7385, 0.9497], ["O", 0.5213, 0.5026, 0.9608], ["B", 0.7818, 0.0413, 0.7694], ["Hf", 0.2929, 0.502, 0.9285], ["O", 0.1826, 0.295, 0.8132], ["O", 0.6701, 0.7115, 0.7197], ["O", 0.6848, 0.5238, 0.9237], ["B", 0.9156, 0.0377, 0.8078], ["B", 0.6926, 0.0545, 0.8634], ["O", 0.4764, 0.0471, 0.6347], ["O", 0.7576, 0.1389, 0.9623], ["O", 0.6926, 0.2361, 0.7588], ["O", 0.895, 0.5195, 0.8303], ["O", 0.8097, 0.8812, 0.8517], ["O", 0.2534, 0.9695, 0.7411], ["O", 0.3928, 0.4299, 0.7873], ["O", 0.3335, 0.5333, 0.825], ["O", 0.4458, 0.4359, 0.9151], ["O", 0.3635, 0.5256, 0.669], ["N", 0.69, 0.9661, 0.8844], ["B", 0.7908, 0.3335, 0.7764], ["O", 0.0124, 0.0091, 0.7972], ["B", 0.8597, 0.3821, 0.6467], ["O", 0.2356, 0.5959, 0.636], ["O", 0.2485, 0.076, 0.8042], ["O", 0.9496, 0.1441, 0.827], ["B", 0.2317, 0.466, 0.6551], ["O", 0.297, 0.3003, 0.6869], ["B", 0.0685, 0.2698, 0.8304], ["O", 0.988, 0.495, 0.6342], ["Hf", 0.8438, 0.6959, 0.9097], ["O", 0.8747, 0.3102, 0.6689], ["O", 0.7491, 0.4135, 0.7903], ["Hf", 0.1685, 0.1515, 0.6617], ["B", 0.5818, 0.5734, 0.7219], ["O", 0.0694, 0.6333, 0.8639], ["O", 0.9918, 0.9971, 0.636], ["O", 0.3663, 0.6504, 0.9635], ["O", 0.2589, 0.8079, 0.9142], ["N", 0.6571, 0.116, 0.8449], ["B", 0.4394, 0.4706, 0.8859], ["O", 0.3671, 0.7479, 0.8626], ["O", 0.3544, 0.7101, 0.7956], ["B", 0.5579, 0.0615, 0.8224], ["B", 0.2276, 0.8699, 0.7608], ["B", 0.3007, 0.4171, 0.808], ["O", 0.9125, 0.1471, 0.7605], ["O", 0.6851, 0.7959, 0.6345], ["B", 0.4266, 0.6668, 0.8129], ["O", 0.6611, 0.2929, 0.9627], ["O", 0.8605, 0.646, 0.8685], ["B", 0.6506, 0.1655, 0.9603], ["B", 0.402, 0.8521, 0.7949], ["O", 0.3951, 0.2152, 0.7347], ["B", 0.1458, 0.0711, 0.7871], ["B", 0.4288, 0.4793, 0.7601], ["B", 0.1487, 0.6738, 0.9143], ["O", 0.21, 0.318, 0.9564], ["O", 0.3141, 0.4683, 0.8848], ["B", 0.0864, 0.6208, 0.742], ["O", 0.2008, 0.3452, 0.636], ["B", 0.4291, 0.1236, 0.6474], ["O", 0.9881, 0.1749, 0.6748], ["B", 0.6884, 0.6696, 0.6362], ["B", 0.2796, 0.105, 0.7447], ["B", 0.3906, 0.4391, 0.6847], ["B", 0.2128, 0.188, 0.952], ["B", 0.5594, 0.4857, 0.9345], ["O", 0.766, 0.0828, 0.6311], ["N", 0.3159, 0.9098, 0.7863], ["O", 0.0582, 0.0615, 0.9618], ["O", 0.8881, 0.6654, 0.9605], ["Hf", 0.9959, 0.7948, 0.6649], ["O", 0.4618, 0.1052, 0.8187], ["O", 0.3474, 0.5122, 0.7435], ["O", 0.478, 0.1929, 0.672], ["N", 0.1255, 0.7527, 0.6373], ["Hf", 0.466, 0.8698, 0.8938], ["O", 0.5561, 0.5147, 0.749], ["B", 0.0553, 0.0093, 0.9343], ["O", 0.6895, 0.9069, 0.6926], ["O", 0.9229, 0.3528, 0.7797], ["Hf", 0.5555, 0.2695, 0.7086], ["O", 0.9645, 0.8949, 0.9217], ["O", 0.1878, 0.1123, 0.9239], ["O", 0.8224, 0.6835, 0.6348], ["O", 0.7423, 0.5952, 0.8139], ["O", 0.3189, 0.1416, 0.6348], ["O", 0.5739, 0.5429, 0.6335], ["O", 0.1186, 0.4267, 0.6745], ["O", 0.5074, 0.0458, 0.9624], ["B", 0.6541, 0.1185, 0.7418], ["O", 0.6206, 0.816, 0.9614], ["Hf", 0.3339, 0.0121, 0.9368], ["B", 0.9426, 0.6005, 0.8541], ["O", 0.1141, 0.3602, 0.755], ["B", 0.3448, 0.0345, 0.8023], ["N", 0.1664, 0.5557, 0.9097], ["O", 0.0136, 0.6554, 0.9221], ["O", 0.8379, 0.824, 0.6824], ["O", 0.1173, 0.7389, 0.7563], ["O", 0.5352, 0.5085, 0.866], ["B", 0.9734, 0.6166, 0.951], ["B", 0.8794, 0.5373, 0.7105], ["B", 0.634, 0.8855, 0.8077], ["O", 0.2039, 0.8733, 0.9634], ["O", 0.7422, 0.4417, 0.7082], ["O", 0.0747, 0.3647, 0.8489], ["O", 0.9512, 0.6423, 0.6911], ["O", 0.1927, 0.5933, 0.7377], ["N", 0.7734, 0.9707, 0.7955], ["N", 0.5386, 0.9418, 0.8062], ["B", 0.9804, 0.2872, 0.7646], ["O", 0.6709, 0.0117, 0.7521], ["O", 0.1316, 0.9804, 0.6806], ["B", 0.1229, 0.6237, 0.6385], ["B", 0.7961, 0.5093, 0.8113], ["B", 0.7489, 0.8796, 0.877], ["O", 0.5177, 0.4837, 0.6991], ["O", 0.3264, 0.1768, 0.9634], ["O", 0.4634, 0.0404, 0.9055]]}, "structure_after_r2scan": {"lattice_angstrom": [[9.567, 5.524, 0.0], [-9.567, 5.524, 0.0], [0.0, 0.0, 47.022]], "sites_fractional": [["Ga", 0.9935, 0.496, 0.5928], ["Ga", 0.163, 0.8263, 0.5989], ["Ga", 0.9984, 0.0004, 0.5968], ["Ga", 0.1691, 0.3356, 0.5971], ["Ga", 0.324, 0.6613, 0.5973], ["Ga", 0.3307, 0.163, 0.5959], ["Ga", 0.5063, 0.5044, 0.597], ["Ga", 0.6658, 0.8341, 0.5957], ["Ga", 0.4973, 0.0085, 0.5987], ["Ga", 0.6724, 0.3352, 0.5982], ["Ga", 0.8359, 0.6703, 0.5948], ["Ga", 0.8237, 0.1576, 0.5956], ["N", 0.1629, 0.6627, 0.5814], ["N", 0.3258, 0.9942, 0.583], ["N", 0.1662, 0.1683, 0.5834], ["N", 0.3372, 0.5027, 0.5837], ["N", 0.4945, 0.8346, 0.5863], ["N", 0.502, 0.3328, 0.5849], ["N", 0.6685, 0.6697, 0.581], ["N", 0.8327, 0.9964, 0.5816], ["N", 0.6632, 0.1677, 0.5822], ["N", 0.831, 0.5024, 0.5819], ["N", 0.0032, 0.8365, 0.5832], ["N", 0.9966, 0.3281, 0.5838], ["Ga", 0.1669, 0.6675, 0.5409], ["Ga", 0.3319, 0.9984, 0.5419], ["Ga", 0.1664, 0.1666, 0.5418], ["Ga", 0.3344, 0.5008, 0.5419], ["Ga", 0.499, 0.834, 0.5427], ["Ga", 0.501, 0.3335, 0.5424], ["Ga", 0.667, 0.6672, 0.5407], ["Ga", 0.8336, 0.9992, 0.541], ["Ga", 0.6657, 0.1668, 0.5415], ["Ga", 0.8321, 0.5002, 0.5408], ["Ga", 0.0013, 0.8343, 0.5418], ["Ga", 0.9996, 0.3317, 0.5416], ["N", 0.0, 0.5, 0.5278], ["N", 0.1667, 0.8333, 0.5278], ["N", 0.0, 0.0, 0.5278], ["N", 0.1667, 0.3333, 0.5278], ["N", 0.3333, 0.6667, 0.5278], ["N", 0.3333, 0.1667, 0.5278], ["N", 0.5, 0.5, 0.5278], ["N", 0.6667, 0.8333, 0.5278], ["N", 0.5, 0.0, 0.5278], ["N", 0.6667, 0.3333, 0.5278], ["N", 0.8333, 0.6667, 0.5278], ["N", 0.8333, 0.1667, 0.5278], ["Ga", 0.0, 0.5, 0.4862], ["Ga", 0.1667, 0.8333, 0.4862], ["Ga", 0.0, 0.0, 0.4862], ["Ga", 0.1667, 0.3333, 0.4862], ["Ga", 0.3333, 0.6667, 0.4862], ["Ga", 0.3333, 0.1667, 0.4862], ["Ga", 0.5, 0.5, 0.4862], ["Ga", 0.6667, 0.8333, 0.4862], ["Ga", 0.5, 0.0, 0.4862], ["Ga", 0.6667, 0.3333, 0.4862], ["Ga", 0.8333, 0.6667, 0.4862], ["Ga", 0.8333, 0.1667, 0.4862], ["N", 0.1667, 0.6667, 0.4726], ["N", 0.3333, 1.0, 0.4726], ["N", 0.1667, 0.1667, 0.4726], ["N", 0.3333, 0.5, 0.4726], ["N", 0.5, 0.8333, 0.4726], ["N", 0.5, 0.3333, 0.4726], ["N", 0.6667, 0.6667, 0.4726], ["N", 0.8333, 1.0, 0.4726], ["N", 0.6667, 0.1667, 0.4726], ["N", 0.8333, 0.5, 0.4726], ["N", 0.0, 0.8333, 0.4726], ["N", 1.0, 0.3333, 0.4726], ["Ga", 0.1667, 0.6667, 0.431], ["Ga", 0.3333, 1.0, 0.431], ["Ga", 0.1667, 0.1667, 0.431], ["Ga", 0.3333, 0.5, 0.431], ["Ga", 0.5, 0.8333, 0.431], ["Ga", 0.5, 0.3333, 0.431], ["Ga", 0.6667, 0.6667, 0.431], ["Ga", 0.8333, 1.0, 0.431], ["Ga", 0.6667, 0.1667, 0.431], ["Ga", 0.8333, 0.5, 0.431], ["Ga", 0.0, 0.8333, 0.431], ["Ga", 1.0, 0.3333, 0.431], ["N", 0.0, 0.5, 0.4174], ["N", 0.1667, 0.8333, 0.4174], ["N", 0.0, 0.0, 0.4174], ["N", 0.1667, 0.3333, 0.4174], ["N", 0.3333, 0.6667, 0.4174], ["N", 0.3333, 0.1667, 0.4174], ["N", 0.5, 0.5, 0.4174], ["N", 0.6667, 0.8333, 0.4174], ["N", 0.5, 0.0, 0.4174], ["N", 0.6667, 0.3333, 0.4174], ["N", 0.8333, 0.6667, 0.4174], ["N", 0.8333, 0.1667, 0.4174], ["Ga", 0.0, 0.5, 0.3758], ["Ga", 0.1667, 0.8333, 0.3758], ["Ga", 0.0, 0.0, 0.3758], ["Ga", 0.1667, 0.3333, 0.3758], ["Ga", 0.3333, 0.6667, 0.3758], ["Ga", 0.3333, 0.1667, 0.3758], ["Ga", 0.5, 0.5, 0.3758], ["Ga", 0.6667, 0.8333, 0.3758], ["Ga", 0.5, 0.0, 0.3758], ["Ga", 0.6667, 0.3333, 0.3758], ["Ga", 0.8333, 0.6667, 0.3758], ["Ga", 0.8333, 0.1667, 0.3758], ["N", 0.1667, 0.6667, 0.3621], ["N", 0.3333, 1.0, 0.3621], ["N", 0.1667, 0.1667, 0.3621], ["N", 0.3333, 0.5, 0.3621], ["N", 0.5, 0.8333, 0.3621], ["N", 0.5, 0.3333, 0.3621], ["N", 0.6667, 0.6667, 0.3621], ["N", 0.8333, 1.0, 0.3621], ["N", 0.6667, 0.1667, 0.3621], ["N", 0.8333, 0.5, 0.3621], ["N", 0.0, 0.8333, 0.3621], ["N", 1.0, 0.3333, 0.3621], ["H", 0.3333, 1.0, 0.3405], ["H", 0.1667, 0.1667, 0.3405], ["H", 0.3333, 0.5, 0.3405], ["H", 0.5, 0.8333, 0.3405], ["H", 0.6667, 0.6667, 0.3405], ["H", 0.6667, 0.1667, 0.3405], ["H", 0.8333, 0.5, 0.3405], ["H", 0.0, 0.8333, 0.3405], ["H", 1.0, 0.3333, 0.3405], ["Ga", 0.0008, 0.5011, 0.001], ["Ga", 0.1711, 0.8365, 0.0006], ["Ga", 0.0033, 0.0013, 0.0005], ["Ga", 0.1714, 0.3304, 0.9983], ["Ga", 0.3349, 0.6651, 0.0021], ["Ga", 0.3368, 0.1684, 0.0025], ["Ga", 0.5054, 0.5003, 0.9988], ["Ga", 0.6634, 0.8327, 0.9993], ["Ga", 0.4984, 0.0018, 0.0024], ["Ga", 0.6677, 0.3315, 0.0006], ["Ga", 0.8393, 0.6652, 0.999], ["Ga", 0.826, 0.1637, 0.9984], ["N", 0.1698, 0.6677, 0.0143], ["N", 0.3347, 0.0028, 0.0156], ["N", 0.1676, 0.1675, 0.0144], ["N", 0.3355, 0.4961, 0.0131], ["N", 0.4994, 0.8347, 0.0144], ["N", 0.5035, 0.3362, 0.0139], ["N", 0.6719, 0.6684, 0.0122], ["N", 0.8335, 0.9992, 0.0119], ["N", 0.6665, 0.1661, 0.0159], ["N", 0.8329, 0.4983, 0.0142], ["N", 0.0015, 0.8344, 0.0134], ["N", 0.0019, 0.3303, 0.011], ["Ga", 0.1673, 0.6673, 0.0555], ["Ga", 0.3336, 0.0003, 0.0561], ["Ga", 0.1667, 0.1672, 0.0555], ["Ga", 0.3335, 0.4985, 0.0549], ["Ga", 0.5002, 0.8341, 0.0556], ["Ga", 0.5012, 0.3343, 0.0553], ["Ga", 0.6678, 0.6669, 0.0544], ["Ga", 0.8331, 0.0001, 0.0544], ["Ga", 0.6668, 0.167, 0.0561], ["Ga", 0.8327, 0.4997, 0.0553], ["Ga", 1.0, 0.8334, 0.055], ["Ga", 0.0002, 0.3324, 0.0541], ["N", 0.0, 0.5, 0.0688], ["N", 0.1667, 0.8333, 0.0688], ["N", 0.0, 0.0, 0.0688], ["N", 0.1667, 0.3333, 0.0688], ["N", 0.3333, 0.6667, 0.0688], ["N", 0.3333, 0.1667, 0.0688], ["N", 0.5, 0.5, 0.0688], ["N", 0.6667, 0.8333, 0.0688], ["N", 0.5, 0.0, 0.0688], ["N", 0.6667, 0.3333, 0.0688], ["N", 0.8333, 0.6667, 0.0688], ["N", 0.8333, 0.1667, 0.0688], ["Ga", 0.0, 0.5, 0.1105], ["Ga", 0.1667, 0.8333, 0.1105], ["Ga", 0.0, 0.0, 0.1105], ["Ga", 0.1667, 0.3333, 0.1105], ["Ga", 0.3333, 0.6667, 0.1105], ["Ga", 0.3333, 0.1667, 0.1105], ["Ga", 0.5, 0.5, 0.1105], ["Ga", 0.6667, 0.8333, 0.1105], ["Ga", 0.5, 0.0, 0.1105], ["Ga", 0.6667, 0.3333, 0.1105], ["Ga", 0.8333, 0.6667, 0.1105], ["Ga", 0.8333, 0.1667, 0.1105], ["N", 0.1667, 0.6667, 0.1241], ["N", 0.3333, 1.0, 0.1241], ["N", 0.1667, 0.1667, 0.1241], ["N", 0.3333, 0.5, 0.1241], ["N", 0.5, 0.8333, 0.1241], ["N", 0.5, 0.3333, 0.1241], ["N", 0.6667, 0.6667, 0.1241], ["N", 0.8333, 1.0, 0.1241], ["N", 0.6667, 0.1667, 0.1241], ["N", 0.8333, 0.5, 0.1241], ["N", 0.0, 0.8333, 0.1241], ["N", 1.0, 0.3333, 0.1241], ["Ga", 0.1667, 0.6667, 0.1657], ["Ga", 0.3333, 1.0, 0.1657], ["Ga", 0.1667, 0.1667, 0.1657], ["Ga", 0.3333, 0.5, 0.1657], ["Ga", 0.5, 0.8333, 0.1657], ["Ga", 0.5, 0.3333, 0.1657], ["Ga", 0.6667, 0.6667, 0.1657], ["Ga", 0.8333, 1.0, 0.1657], ["Ga", 0.6667, 0.1667, 0.1657], ["Ga", 0.8333, 0.5, 0.1657], ["Ga", 0.0, 0.8333, 0.1657], ["Ga", 1.0, 0.3333, 0.1657], ["N", 0.0, 0.5, 0.1793], ["N", 0.1667, 0.8333, 0.1793], ["N", 0.0, 0.0, 0.1793], ["N", 0.1667, 0.3333, 0.1793], ["N", 0.3333, 0.6667, 0.1793], ["N", 0.3333, 0.1667, 0.1793], ["N", 0.5, 0.5, 0.1793], ["N", 0.6667, 0.8333, 0.1793], ["N", 0.5, 0.0, 0.1793], ["N", 0.6667, 0.3333, 0.1793], ["N", 0.8333, 0.6667, 0.1793], ["N", 0.8333, 0.1667, 0.1793], ["Ga", 0.0, 0.5, 0.2209], ["Ga", 0.1667, 0.8333, 0.2209], ["Ga", 0.0, 0.0, 0.2209], ["Ga", 0.1667, 0.3333, 0.2209], ["Ga", 0.3333, 0.6667, 0.2209], ["Ga", 0.3333, 0.1667, 0.2209], ["Ga", 0.5, 0.5, 0.2209], ["Ga", 0.6667, 0.8333, 0.2209], ["Ga", 0.5, 0.0, 0.2209], ["Ga", 0.6667, 0.3333, 0.2209], ["Ga", 0.8333, 0.6667, 0.2209], ["Ga", 0.8333, 0.1667, 0.2209], ["N", 0.1667, 0.6667, 0.2345], ["N", 0.3333, 1.0, 0.2345], ["N", 0.1667, 0.1667, 0.2345], ["N", 0.3333, 0.5, 0.2345], ["N", 0.5, 0.8333, 0.2345], ["N", 0.5, 0.3333, 0.2345], ["N", 0.6667, 0.6667, 0.2345], ["N", 0.8333, 1.0, 0.2345], ["N", 0.6667, 0.1667, 0.2345], ["N", 0.8333, 0.5, 0.2345], ["N", 0.0, 0.8333, 0.2345], ["N", 1.0, 0.3333, 0.2345], ["H", 0.3333, 1.0, 0.2562], ["H", 0.1667, 0.1667, 0.2562], ["H", 0.3333, 0.5, 0.2562], ["H", 0.5, 0.8333, 0.2562], ["H", 0.6667, 0.6667, 0.2562], ["H", 0.6667, 0.1667, 0.2562], ["H", 0.8333, 0.5, 0.2562], ["H", 0.0, 0.8333, 0.2562], ["H", 1.0, 0.3333, 0.2562], ["Hf", 0.1938, 0.5563, 0.8646], ["B", 0.1709, 0.486, 0.7408], ["N", 0.5615, 0.7417, 0.8208], ["Hf", 0.8213, 0.9984, 0.6591], ["O", 0.1869, 0.1305, 0.7664], ["O", 0.733, 0.3499, 0.6352], ["B", 0.7404, 0.8327, 0.7012], ["B", 0.9958, 0.313, 0.6734], ["O", 0.5729, 0.0819, 0.7174], ["O", 0.014, 0.5359, 0.9633], ["O", 0.4691, 0.7171, 0.9206], ["O", 0.7113, 0.7526, 0.8918], ["O", 0.918, 0.5929, 0.7379], ["Hf", 0.6776, 0.6663, 0.8432], ["B", 0.495, 0.7375, 0.9496], ["O", 0.5089, 0.5006, 0.9598], ["B", 0.7709, 0.0352, 0.773], ["Hf", 0.2912, 0.5013, 0.928], ["O", 0.1547, 0.3013, 0.8116], ["O", 0.6862, 0.7398, 0.7231], ["O", 0.6805, 0.5231, 0.9243], ["B", 0.9034, 0.0327, 0.8125], ["B", 0.6963, 0.0606, 0.8651], ["O", 0.4803, 0.0585, 0.6348], ["O", 0.7531, 0.1363, 0.9623], ["O", 0.6751, 0.2299, 0.7548], ["O", 0.8856, 0.5161, 0.8276], ["O", 0.811, 0.8738, 0.8512], ["O", 0.2195, 0.9514, 0.7483], ["O", 0.3539, 0.4477, 0.7838], ["O", 0.3178, 0.5341, 0.8266], ["O", 0.4406, 0.4273, 0.9142], ["O", 0.3597, 0.5413, 0.666], ["N", 0.6906, 0.9616, 0.8837], ["B", 0.7725, 0.327, 0.7736], ["O", 0.0012, 0.0107, 0.8], ["B", 0.8543, 0.3862, 0.6477], ["O", 0.2266, 0.5977, 0.6341], ["O", 0.233, 0.0761, 0.8122], ["O", 0.9399, 0.1384, 0.8322], ["B", 0.2267, 0.4729, 0.6538], ["O", 0.3145, 0.3265, 0.6867], ["B", 0.0523, 0.269, 0.8325], ["O", 0.9811, 0.4978, 0.6344], ["Hf", 0.8384, 0.69, 0.9081], ["O", 0.8716, 0.314, 0.6696], ["O", 0.7298, 0.402, 0.7888], ["Hf", 0.1782, 0.1655, 0.6643], ["B", 0.5759, 0.6074, 0.7225], ["O", 0.062, 0.6286, 0.8616], ["O", 0.9993, 0.0086, 0.6365], ["O", 0.3642, 0.6526, 0.9632], ["O", 0.2556, 0.8108, 0.9136], ["N", 0.6564, 0.1294, 0.8493], ["B", 0.4339, 0.4662, 0.8852], ["O", 0.3647, 0.7513, 0.8632], ["O", 0.3476, 0.7179, 0.7985], ["B", 0.5502, 0.0667, 0.8283], ["B", 0.2117, 0.8605, 0.7688], ["B", 0.2723, 0.4249, 0.8068], ["O", 0.8991, 0.1368, 0.7621], ["O", 0.6862, 0.8053, 0.6349], ["B", 0.4165, 0.6699, 0.8155], ["O", 0.6566, 0.2902, 0.9624], ["O", 0.851, 0.6349, 0.8674], ["B", 0.6454, 0.1622, 0.96], ["B", 0.3936, 0.8591, 0.8006], ["O", 0.3816, 0.1897, 0.7359], ["B", 0.1395, 0.0762, 0.7931], ["B", 0.393, 0.5055, 0.7574], ["B", 0.1472, 0.6753, 0.9147], ["O", 0.2029, 0.3117, 0.9566], ["O", 0.3109, 0.4693, 0.8849], ["B", 0.0512, 0.6269, 0.7447], ["O", 0.1969, 0.3482, 0.6358], ["B", 0.4292, 0.1286, 0.6489], ["O", 0.9933, 0.1857, 0.6754], ["B", 0.6881, 0.6782, 0.6367], ["B", 0.2664, 0.094, 0.7499], ["B", 0.3976, 0.4684, 0.6835], ["B", 0.2065, 0.182, 0.9519], ["B", 0.5525, 0.4824, 0.9339], ["O", 0.771, 0.0919, 0.6312], ["N", 0.3049, 0.9151, 0.7934], ["O", 0.0512, 0.0538, 0.9615], ["O", 0.886, 0.6646, 0.9608], ["Hf", 0.9933, 0.7999, 0.6658], ["O", 0.4492, 0.1058, 0.8262], ["O", 0.3126, 0.5403, 0.7408], ["O", 0.4688, 0.185, 0.6748], ["N", 0.1196, 0.7559, 0.6369], ["Hf", 0.4688, 0.871, 0.8937], ["O", 0.5221, 0.5401, 0.7479], ["B", 0.0488, 0.0024, 0.9338], ["O", 0.7076, 0.9325, 0.6946], ["O", 0.9055, 0.3494, 0.775], ["Hf", 0.5486, 0.2456, 0.7125], ["O", 0.958, 0.8898, 0.9207], ["O", 0.1815, 0.1067, 0.9238], ["O", 0.8225, 0.6932, 0.6346], ["O", 0.7272, 0.5868, 0.8122], ["O", 0.3233, 0.153, 0.6358], ["O", 0.5735, 0.5521, 0.6335], ["O", 0.1165, 0.4358, 0.6736], ["O", 0.5028, 0.0427, 0.9627], ["B", 0.637, 0.0981, 0.7425], ["O", 0.6198, 0.8139, 0.9613], ["Hf", 0.3284, 0.0074, 0.9358], ["B", 0.9336, 0.5931, 0.8521], ["O", 0.0907, 0.35, 0.7494], ["B", 0.3312, 0.0361, 0.81], ["N", 0.167, 0.5592, 0.9102], ["O", 0.0107, 0.6555, 0.922], ["O", 0.8381, 0.8322, 0.6824], ["O", 0.1246, 0.7208, 0.7656], ["O", 0.5273, 0.5025, 0.865], ["B", 0.9705, 0.6161, 0.9508], ["B", 0.8529, 0.5488, 0.7116], ["B", 0.623, 0.8875, 0.8117], ["O", 0.2014, 0.8692, 0.9633], ["O", 0.7242, 0.4335, 0.7094], ["O", 0.0639, 0.3644, 0.8515], ["O", 0.9271, 0.6315, 0.6887], ["O", 0.1127, 0.5612, 0.7312], ["N", 0.7631, 0.9713, 0.7996], ["N", 0.5306, 0.9474, 0.8118], ["B", 0.9632, 0.2775, 0.7619], ["O", 0.6558, 0.0015, 0.7563], ["O", 0.1316, 0.9875, 0.6814], ["B", 0.1158, 0.6268, 0.6384], ["B", 0.782, 0.5018, 0.8095], ["B", 0.7483, 0.875, 0.8761], ["O", 0.5248, 0.5423, 0.697], ["O", 0.3205, 0.1718, 0.9632], ["O", 0.4684, 0.0412, 0.9069]]}, "definitions": "The barrier for holes is the channel's valence edge less the insulator's, and that for electrons is the insulator's conduction edge less the channel's. By our own rule, the glass's valence edge passes over one filled level for every 20 anions, which in oxides usually puts it 0.2 to 0.7 eV under the highest, and with nitrogen can put it further. Its conduction edge passes over up to as many empty levels that are spread over fewer than ten atoms.", "run_times": ["r²SCAN and HSE06 on the channel's crystal (4 atoms): 11 s on 16 vCPUs (Intel Xeon).", "melt, quench and vibrations of the glass with PET-MAD, 6 runs (126 atoms): 2,631 to 3,437 s each on 4 vCPUs (AMD EPYC).", "r²SCAN relaxation of the glass in the DFT code, 6 runs (126 atoms): 269 to 983 s each on 16 vCPUs (AMD EPYC, Intel Xeon).", "levels of the glass in the DFT code, once with HSE06 and twice with dielectric-dependent PBE0, 6 runs (126 atoms): 377 to 813 s each on 16 vCPUs (AMD EPYC, Intel Xeon).", "melt and quench of the insulator on the channel with PET-MAD, 10 runs (303 atoms): 735 to 3,627 s each on 16 vCPUs (AMD EPYC, Intel Xeon).", "r²SCAN relaxation of the stack in the DFT code, 10 runs (393 atoms): 541 to 1,406 s each on 16 vCPUs (AMD EPYC, Intel Xeon)."]}